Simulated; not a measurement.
{"formula": "Sr2MnSnSe5", "space_group": "Cmc2_1", "property": "Mössbauer parameters", "of": {"nucleus": "119Sn"}, "method": {"name": "r²SCAN+rVV10", "program": "dft", "known_error": "In our tests its isomer shifts missed 27 measured ones by 0.12 mm/s on average, and its splittings were typically a quarter off, and too large for tin(II)."}, "notes": ["The parameters are for atoms at rest. Velocities are for the γ ray of 23.87 keV. The splitting has the sign of eQVzz, for the excited level's tabulated quadrupole moment Q of −132 mb (Stone, IAEA, INDC(NDS)-0833, 2021).", "The hyperfine field rests on the calculated magnetic order, leaves out its orbital and dipolar parts, and isn't given as a value. At Sb in Pd₂MnSb it was 15% too large (Phys. Rev. C 13, OSTI 7362589).", "The isomer shift is against CaSnO₃ or SnO₂, from the density at the nucleus by a straight line that is fitted to the measured shifts of 27 sites. How well it ranks similar crystals hasn't been tested.", "Spin–orbit coupling is left out, which can move the gradients at and beside Sn. In our tests it moved some heavy elements' by next to nothing, and Bi's in Bi₂Se₃ by over half.", "The gradients are those of the magnetic state, whose order, uneven filling of the orbitals or slight distortion can give a site a gradient or an asymmetry that the structure's symmetry forbids.", "The remaining notes are on the crystal's structure and ground state.", "r²SCAN+rVV10 can choose the wrong magnetic order, or give one to a crystal that really has none."], "caution": "The crystal's structure or ground state is in some doubt; see the notes after the results.", "structure": {"cell": {"a": 4.113, "b": 17.933, "c": 12.961}, "sites": [["Sr", "4a", 0, 0.096, 0], ["Sr", "4a", 0, 0.1267, 0.3644], ["Mn", "4a", 0, 0.4375, 0.2294], ["Sn", "4a", 0, 0.2203, 0.6429], ["Se", "4a", 0, 0.0686, 0.619], ["Se", "4a", 0, 0.2701, 0.9977], ["Se", "4a", 0, 0.2987, 0.2863], ["Se", "4a", 0, 0.3658, 0.6744], ["Se", "4a", 0, 0.4977, 0.8952]], "relaxed_in": "r²SCAN+rVV10", "starting_structure": "a calculated one from the Alexandria database"}, "values": {"sites": {"Sn": {"isomer_shift_mm_per_s": 1.56, "quadrupole_splitting_mm_per_s": 0.53, "Vzz_1e21_V_per_m2": -6.28, "asymmetry": 0.26, "Vzz_axis": "towards a neighbouring Se", "contact_hyperfine_field_T": null}}}, "ground_state": {"method": "r²SCAN+rVV10", "program": "dft", "energy_above_hull_meV_per_atom": 43, "magnetic_order": "antiferromagnetic"}, "notes_on_the_results": {"notes": ["At Sn the calculation gives a contact hyperfine field of size 5.6 T.", "By Löwdin's projections, Sn's valence shell holds 1.28 s and 2.02 p electrons, of which the p orbital along the axis of Vzz holds 0.69 electrons, and the two across it 0.67 each on average. These counts move charge from anions to cations, so they compare only between sites with like neighbours, and to about 0.03 electron. In our tests an imbalance of under 0.2 electron followed the gradient poorly. In a few test crystals an s electron was worth about +3.6 mm/s of shift, and a p electron −0.4.", "The remaining notes are on the crystal's structure and ground state.", "The crystal's relaxation moved far from the starting structure.", "The ground state's band edges weren't searched for again with spin–orbit coupling, so its gap with that may be too wide.", "Calculated moments can open a gap as narrow as this crystal's in one that is really a metal, as r²SCAN's do in TaSe₂, though a real gap may also be wider."]}, "run_times": {"this_property": ["r²SCAN+rVV10 single point with electric field gradients (36 atoms, 48 k-points, spin-polarised): 2.8 min on 16 vCPUs (AMD EPYC).", "r²SCAN+rVV10 single point (36 atoms, 48 k-points, spin-polarised): 4.2 min on 16 vCPUs (AMD EPYC).", "Together these used 1.8 vCPU-hours."]}}